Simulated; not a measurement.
{"series": "MoF5* + Si* → MoF4* + SiF* on tetragonal MoSi₂(112)", "what_changes": "the layer that covers the face", "about": "These values are gathered from the members' own records, and the series may have further members that aren't given here. A pair of members is compared in the methods that have both. The methods disagree on it if two put it in opposite orders, each by more than any stated margin, and it's otherwise too close to tell if one is within that margin. Signs are counted likewise. A percentage is null where the mean size is within the margin. Agreement between methods doesn't show that they're right.", "quantities": [{"quantity": "the top above the reactants, in eV", "methods_and_checks": ["Plane-wave PAW DFT. rev-vdW-DF2 made the structures and vibrations, from starts that learned potentials proposed, and r²SCAN+rVV10, optB88-vdW and RPBE are single points on those structures. optB88-vdW is close kin to rev-vdW-DF2, so their agreement shows little. RPBE has no dispersion, so it binds large fragments too weakly, to the slab and to each other. A star marks what is adsorbed. Energies are electronic, with no zero-point energy unless they say so. PET-MAD ran with D3 dispersion. A covered cell keeps its whole layer, and no barrier to getting through that is counted. Against 15 barriers of small molecules on Ru, Rh, Ir and NiAl, derived from measurements (three are those of functionals that match molecular beams, one of them RPBE), the mean absolute error was 0.41 eV (46% of the mean size) in rev-vdW-DF2, 0.50 (55%) in r²SCAN+rVV10, 0.35 (39%) in optB88-vdW and 0.16 (18%) in RPBE. On average rev-vdW-DF2 put the 7 from the gas 0.56 eV (77%) too low, the 5 splittings on the surface 0.29 eV (31%) too low and the 3 recombinations 0.28 eV (22%) too high. In rev-vdW-DF2, 29 differences between them of over 0.2 eV (0.87 on average) were 58% off, and 86% had the right sign. So rev-vdW-DF2 missed our pass mark (0.2 eV and 25%, with differences under 50% off and 85% right in sign). RPBE met it. Trends between faces are barely tested. No measured case had a halogen, a precursor or a large ligand, or was on Mo or a silicide. That check is of clean faces. Among spectators only two values were checked, water's binding among O on Ru and CO's barrier to burning among O on Rh (with 0.44 of a layer, against the measured 0.5), and the mean absolute error was 0.18 eV (20% of the mean size) in rev-vdW-DF2, 0.33 (37%) in r²SCAN+rVV10, 0.18 (21%) in optB88-vdW and 0.27 (30%) in RPBE. These are too few for a pass."], "members": [{"member": "none", "r²SCAN+rVV10": 0.97, "optB88-vdW": 0.57, "RPBE": 0.65}, {"member": "Si*, 21 in the cell, or 16.9 a nm²", "note": "Its own record lists doubts. ", "rev-vdW-DF2": 0.58, "r²SCAN+rVV10": 0.45, "optB88-vdW": 0.58, "RPBE": 0.57}]}]}